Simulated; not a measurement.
{"formula": "LaCrSbO6", "space_group": "Cc", "property": "relaxed structure and formation energy", "method": {"name": "r²SCAN+U (U = 1 eV on Cr)", "program": "dft", "known_error": "On oxides and halides with a U in our tests, it missed measured formation enthalpies by 0.03 eV per atom and volumes by 1% on average. Its competing phases and elements may have used any of our builds. Put on one zero, their energies agreed within 0.13 meV per atom in nine of ten, but about one magnetic run in fifty ended in another state."}, "notes": ["A learned potential took the relaxation's first steps, and DFT finished it. No distortion of lower symmetry was looked for, except any that an order of spins or orbitals brings, so the crystal may be unstable against one.", "The values with spin–orbit coupling rest on a further run, with no atom moved and the spins started along c. All the others leave it out.", "The hull is built from a list of measured and predicted phases of these elements, in the same method. Most of those were relaxed by a learned potential and then loosely by DFT, which in a few left the potential's cell as it was.", "The energies of the metals with a U, and of O₂, F₂ and Cl₂, each have a shift that is fitted to measured formation enthalpies.", "A label such as O1 counts that element's sites, in the structure's order.", "Its gap is called direct or indirect in the zone of the magnetic cell, which is twice as large as the crystal's primitive cell and folds its bands.", "In our tests on oxides, the gap in r²SCAN with a U missed measured ones by 0.5 eV on average, and was about as often too wide as too narrow.", "r²SCAN+U can choose the wrong magnetic order, or give one to a crystal that really has none.", "With a U, an order of the d orbitals can distort a crystal far more than it really does."], "caution": "Some of these results are doubtful; see the notes after them.", "structure": {"cell": {"a": 5.131, "b": 8.992, "c": 10.411, "beta": 90.74}, "sites": [["La", "4a", 0, 0.0049, 0], ["Cr", "4a", 0.0004, 0.3355, 0.2501], ["Sb", "4a", 0.0109, 0.3356, 0.75], ["O", "4a", 0.1355, 0.4978, 0.1439], ["O", "4a", 0.1896, 0.1875, 0.1474], ["O", "4a", 0.2118, 0.1878, 0.6447], ["O", "4a", 0.322, 0.3127, 0.3525], ["O", "4a", 0.3288, 0.3145, 0.8561], ["O", "4a", 0.3933, 0.0109, 0.8548]], "relaxed_in": "r²SCAN+U (U = 1 eV on Cr)", "before_relaxation": {"source": "a calculated one from the Alexandria database", "space_group": "P-31c", "cell": {"a": 5.223, "c": 10.456}, "sites": [["La", "2b", 0, 0, 0], ["Cr", "2c", "1/3", "2/3", 0.25], ["Sb", "2d", "2/3", "1/3", 0.25], ["O", "12i", 0.0085, 0.3726, 0.1457]]}}, "values": {"formation_energy_eV_per_atom": -2.467, "energy_above_hull_meV_per_atom": 22, "band_gap_eV": 1.14, "gap_is_direct": false, "least_direct_gap_eV": 1.2, "density_g_per_cm3": 5.65, "volume_Å3_per_atom": 13.34, "magnetic_order": "antiferromagnetic", "kind_of_order_is_decided_in_this_method": true, "net_moment_μB_per_formula_unit": 0.0, "formation_energy_with_spin_orbit_eV_per_atom": -2.463, "band_gap_with_spin_orbit_eV": 1.13, "dimensions_of_bonding": 3, "is_polar": true, "nearest_neighbours_Å": {"Cr–O": 1.84, "Sb–O": 1.96, "La–O": 2.41}, "neighbours": {"La": "6 O at 2.41 to 2.54 Å [LaO₆ octahedron, angles 85 to 97°]", "Cr": "6 O at 1.84 to 1.97 Å [CrO₆ octahedron, angles 79 to 101°]", "Sb": "6 O (1 at 1.96, 3 at 1.97 and 2 at 2.01 Å) [SbO₆ octahedron, angles 79 to 97°]", "O1, O2, O3, O4, O5 and O6": "1 Cr at 1.84 to 1.97 Å, 1 Sb at 1.96 to 2.01 Å (Cr–O–Sb 97 to 101°) and 1 La at 2.41 to 2.54 Å"}, "shortest_distances_of_other_pairs_Å": {"Cr–Sb": 2.95, "La–Sb": 3.9, "La–Cr": 3.9}, "lowest_mixture_of_other_formulas": [{"formula": "CrSbO4", "space_group": "I4_1md", "share_of_atoms": 0.444, "formation_energy_eV_per_atom": -1.996, "structure_is_by_analogy": true}, {"formula": "La2CrO6", "space_group": "C2/c", "share_of_atoms": 0.333, "formation_energy_eV_per_atom": -3.02, "structure_is_from": "the Materials Project"}, {"formula": "LaSbO4", "space_group": "P2_1/c", "share_of_atoms": 0.222, "formation_energy_eV_per_atom": -2.679, "structure_is_from": "the Materials Project"}], "energy_above_that_mixture_meV_per_atom": 22}, "notes_on_the_results": {"notes": ["The crystal's relaxation began in space group P-31c with 18 atoms in the primitive cell, and didn't keep that symmetry.", "Through its 6 O, La shares corners with 6 Cr and 6 Sb. Through its 6 O, Cr shares edges with 3 Sb, and corners with 6 La. Through its 6 O, Sb shares edges with 3 Cr, and corners with 6 La.", "The formation energy is relative to double hcp La, Cr's fitted energy, rhombohedral Sb and O₂'s fitted energy.", "Learned potentials relaxed some other structures of this formula and put them higher, and DFT didn't calculate them, so one may still be lower.", "Occupations of the d shells' natural orbitals, out of 1 for each spin, with U = 1 eV on Cr: Cr, majority 0.98, 0.97, 0.43, 0.36, 0.34 and minority 0.33, 0.32, 0.20, 0.13, 0.12.", "The electrons with a U may settle in several states, and this is the lowest that a search found in this cell. The orbitals with a U have less symmetry than the starting structure, and the atoms were free to follow."]}, "run_times": {"relaxation_and_ground_state": ["The learned potential PET-OMat, first guess at the structure, which DFT may not use (18 atoms): 7 s on 4 vCPUs (Intel Xeon).", "r²SCAN+U single point, 12 runs: from 16 s (18 atoms, 48 k-points, light settings) to 2.1 min (18 atoms, 48 k-points, spin-polarised) on 4 vCPUs (AMD EPYC), summing to 9.8 min.", "r²SCAN+U single point, 11 runs (spin-polarised, light settings): from 17 s (36 atoms, 24 k-points) to 31 s (36 atoms, 36 k-points) on 16 vCPUs (AMD EPYC), summing to 4.4 min.", "r²SCAN+U search for the lowest filling of the orbitals, 3 runs (spin-polarised, light settings): from 45 s (36 atoms, 6 k-points) to 4.0 min (18 atoms, 12 k-points) on 4 vCPUs (AMD EPYC), summing to 6.6 min.", "r²SCAN+U single point (18 atoms, 48 k-points, spin-polarised): 83 s on 4 vCPUs (AMD EPYC).", "r²SCAN+U relaxation, 5 runs (spin-polarised): from 36 s (18 atoms, 180 k-points, 2 steps) to 2.2 min (18 atoms, 108 k-points, 18 steps) on 16 vCPUs (AMD EPYC), summing to 6.5 min.", "r²SCAN+U single point with band energies, 3 runs (36 atoms, spin-polarised): from 31 s (16 k-points, bands at 14 k-points) to 2.6 min (90 k-points, bands at 75 k-points) on 16 vCPUs (AMD EPYC), summing to 4.2 min.", "r²SCAN+U+SOC single point with band energies (36 atoms, 16 k-points, bands at 14 k-points): 5.0 min on 16 vCPUs (AMD EPYC).", "Together these used 6.6 vCPU-hours."]}}